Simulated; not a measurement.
{"material": "amorphous SiO₂/largely crystalline HfO₂ with an oxide layer of 75% Ce and 25% Nb", "family": "dipole layers between amorphous silica and largely crystalline hafnia", "design": {"dopant": "Nb", "codopant": "Ce", "share": 75}, "added_cations_1e14_per_cm2": {"Ce": 5.44, "Nb": 1.81}, "method": "Learned potentials made this structure. NEP89 quenched the two films, and PET-MAD relaxed them, and then, with every mass set to 25 u, melted the middle of the stack at 5000 K, held it at 3200 K for 4.5 ps, cooled it to 1400 K in 9 ps and then to 100 K, and relaxed it. r²SCAN at 500 eV (PAW, Γ point, dipole correction) then relaxed it for up to 12 steps, towards 0.12 eV/Å. Atoms tagged 0 stayed where the potentials put them, and those tagged 2 moved as one body. The undoped stacks' and crystalline oxides' values were calculated beforehand in the DFT code, with the same PAW files. A threshold shift is the vacuum step of a blank, which is the same stack with a layer of HfO₂, less this stack's.", "check_against_measurements": "This method missed its check: for six elements, differences between mean shifts were 0.32 V off, where 0.25 was allowed and predicting no change gives 0.44. That supports a large change's direction, and not its size. The other quantities are unchecked. No measured shift was compared for Ce. No measured shift was compared for Nb.", "limits": "There is no silicon channel, gate metal or fixed charge, and the layer was put at the interface by hand. The potentials have no explicit long-range electrostatics. PET-MAD's energies favour large dipoles more than r²SCAN's do, so it probably exaggerates differences between layers. The slab's free faces can set its gap. The melt's height is fixed by an assumed volume for each oxide, which the added thickness mostly repeats.", "note": "This is one small glass. Its step scatters from glass to glass by 0.6 to 1.2 V, depending on the layer, so only the mean of many is a prediction. A state's shares are as the DFT code divides it among the atoms, and another division would give other shares.", "zero_of_the_shifts": "The blank only adds HfO₂ to HfO₂, which should shift nothing, yet its vacuum step lies 0.26 ± 0.05 V from that of the stack with no layer, for an unknown cause. So the zero of these shifts is unsure by about that much, and those from the blank were mostly more negative than the measured ones.", "threshold_shift_of_all_cells_V": {"mean": -0.548, "standard_error": 0.058, "cells": 121, "mean_from_the_stack_with_no_layer": -0.285}, "r2SCAN": {"vacuum_step_hafnia_less_silica_eV": -1.005, "slab_gap_eV": 1.305, "highest_filled_state_shares": {"Si": 0.0, "O": 0.95, "Hf": 0.05, "Ce": 0.0, "Nb": 0.0}, "lowest_empty_state_shares": {"Si": 0.0, "O": 0.04, "Hf": 0.0, "Ce": 0.96, "Nb": 0.0}, "threshold_shift_V": 0.384, "largest_force_left_eV_per_angstrom": 0.086, "dopants": {"Ce": {"effective_coordination_number": 4.85, "oxygen_bond_angstrom": 2.245, "share_of_its_oxygens_on_Si": 0.59, "share_of_its_oxygens_on_Hf": 0.32}, "Nb": {"effective_coordination_number": 4.85, "oxygen_bond_angstrom": 1.937, "share_of_its_oxygens_on_Si": 0.55, "share_of_its_oxygens_on_Hf": 0.36}}, "Si_O_Si_bridges": 38, "oxygens_on_one_Si": 20, "O_O_bonds": 0}, "structure_from_the_learned_potentials": {"cell_angstrom": [10.5, 10.5, 30.0], "elements": "Si O O Si Si O O O O Si O O O Si O Si O Si O O O O Si O Si Si Si Si O O Si O O O Si Si Si Si O O O O Si O O O Si O O O O O O O O Si O O O O O O O O O Si O Si O Si O Si O O O Hf O O Hf O Hf Hf Hf O O Hf Hf O Hf O O O Hf O Hf O O O O O Hf Hf O O Hf O Hf O O O O O O Hf Hf O O Hf O O O O O Hf O Hf O O O Hf O Hf O O O Hf Hf O O Hf O O O O O O O Ce O Ce O Ce Ce O O Nb O O Ce Nb Ce O O O O O O O O", "tags": "0111101011101010110111000111001100110100100001010011111111011110001000012122112121212112222112111121222122111121111221221211222222122112121121211111111111111111111111111", "positions_angstrom": [[6.169, 8.598, 8.598], [6.929, 8.51, 12.482], [9.887, 3.219, 9.78], [9.951, 0.678, 11.764], [5.928, 3.809, 12.577], [3.147, 6.063, 6.839], [3.668, 5.95, 10.779], [7.966, 6.501, 6.096], [2.488, 8.949, 10.495], [7.49, 7.118, 11.895], [9.487, 3.063, 17.067], [3.481, 0.656, 8.259], [0.137, 2.146, 12.007], [1.668, 5.991, 7.529], [5.214, 8.14, 9.833], [1.436, 3.488, 6.23], [1.365, 1.107, 14.608], [9.326, 8.291, 15.983], [7.749, 8.847, 8.79], [4.0, 1.354, 15.087], [5.035, 1.128, 10.286], [2.502, 8.434, 14.314], [9.06, 3.06, 6.576], [9.16, 4.525, 7.22], [2.323, 1.757, 8.447], [0.118, 3.559, 11.197], [2.255, 5.602, 11.56], [1.403, 7.835, 10.066], [2.502, 4.258, 5.217], [5.231, 5.897, 5.439], [9.018, 7.998, 9.392], [9.94, 4.613, 12.206], [0.892, 1.212, 8.968], [1.892, 6.64, 9.009], [4.8, 7.1, 11.012], [8.121, 2.251, 17.449], [6.396, 6.218, 6.583], [5.375, 1.126, 14.332], [6.425, 4.864, 7.52], [9.197, 1.808, 7.609], [6.245, 6.337, 11.213], [5.918, 7.503, 7.439], [6.14, 3.351, 6.943], [2.119, 2.193, 6.894], [5.834, 2.175, 8.013], [3.034, 2.676, 9.616], [3.899, 4.96, 5.867], [8.822, 4.442, 14.707], [10.445, 3.09, 5.636], [4.702, 3.563, 6.194], [8.169, 6.293, 13.077], [3.15, 1.603, 12.157], [1.257, 6.895, 11.419], [8.716, 0.744, 17.448], [4.907, 3.47, 11.388], [3.968, 2.211, 10.898], [1.558, 4.261, 10.96], [9.267, 0.723, 10.247], [7.493, 2.953, 6.061], [0.541, 10.068, 12.126], [8.639, 7.475, 10.852], [0.035, 8.577, 9.543], [8.638, 0.459, 12.755], [9.209, 6.753, 8.427], [0.376, 6.528, 6.609], [5.028, 0.92, 8.677], [6.651, 6.714, 15.846], [9.854, 1.72, 9.092], [5.696, 10.062, 8.177], [9.309, 6.097, 6.979], [1.32, 4.409, 7.59], [8.643, 4.752, 13.135], [7.305, 10.135, 22.965], [4.104, 5.845, 19.672], [2.051, 2.4, 24.731], [5.556, 3.771, 23.255], [2.133, 10.197, 17.212], [7.256, 0.039, 19.447], [3.807, 6.355, 24.358], [2.041, 8.863, 21.125], [2.055, 3.77, 23.258], [5.4, 9.791, 19.497], [9.054, 9.022, 23.258], [5.506, 0.903, 20.986], [5.558, 5.21, 24.782], [7.316, 1.787, 20.757], [0.245, 7.663, 20.685], [7.304, 7.61, 22.774], [0.307, 6.356, 24.358], [0.302, 7.608, 22.774], [9.055, 7.651, 24.731], [5.264, 8.668, 21.088], [2.109, 10.147, 19.31], [5.557, 10.46, 24.781], [2.13, 4.783, 19.3], [3.494, 8.597, 19.008], [7.09, 5.726, 19.51], [9.639, 6.156, 20.32], [2.052, 7.65, 24.733], [0.475, 8.741, 18.934], [2.054, 9.02, 23.259], [7.307, 6.356, 24.357], [3.8, 7.608, 22.775], [0.33, 3.738, 19.286], [0.305, 1.107, 24.356], [0.305, 10.134, 22.968], [0.366, 2.233, 20.644], [5.427, 10.491, 13.155], [0.43, 0.882, 18.9], [10.219, 6.936, 15.732], [0.301, 2.358, 22.772], [10.471, 9.433, 16.074], [5.604, 5.152, 13.426], [8.898, 4.668, 19.456], [9.237, 10.074, 19.187], [9.055, 10.46, 24.781], [3.798, 2.358, 22.772], [5.469, 4.525, 19.328], [0.307, 4.886, 22.968], [2.056, 10.459, 24.782], [2.119, 3.556, 21.11], [5.552, 2.401, 24.727], [5.787, 5.106, 17.468], [3.597, 7.495, 20.676], [2.058, 5.208, 24.783], [3.806, 1.107, 24.356], [9.052, 2.401, 24.727], [3.805, 4.885, 22.968], [5.553, 7.651, 24.73], [9.055, 3.772, 23.256], [8.338, 8.781, 14.781], [7.306, 1.108, 24.354], [3.804, 10.134, 22.968], [8.543, 8.233, 17.427], [2.045, 1.041, 20.844], [5.554, 9.022, 23.257], [3.812, 2.072, 20.655], [7.301, 2.36, 22.771], [9.201, 1.01, 20.684], [10.271, 4.905, 16.327], [9.056, 5.21, 24.781], [9.231, 8.957, 20.961], [7.306, 4.887, 22.966], [5.75, 2.636, 13.74], [2.554, 5.277, 13.133], [4.274, 7.841, 12.376], [3.527, 7.045, 16.295], [6.286, 4.403, 15.55], [1.271, 5.613, 17.626], [0.527, 1.153, 16.4], [7.532, 3.823, 12.337], [3.947, 6.617, 14.307], [2.645, 9.692, 12.542], [1.141, 3.512, 15.667], [5.65, 3.427, 21.034], [7.069, 6.832, 17.644], [1.854, 6.328, 20.545], [3.71, 3.384, 19.047], [1.836, 8.122, 16.671], [7.376, 9.916, 13.644], [2.696, 2.986, 14.301], [7.541, 2.848, 18.942], [3.905, 0.636, 19.13], [6.058, 8.18, 18.345], [6.716, 0.518, 15.08], [8.948, 3.462, 21.131], [8.678, 5.46, 17.523], [6.894, 2.622, 16.492], [3.999, 4.367, 15.293]]}, "structure_after_r2SCAN": {"cell_angstrom": [10.5, 10.5, 30.0], "elements": "Si O O Si Si O O O O Si O O O Si O Si O Si O O O O Si O Si Si Si Si O O Si O O O Si Si Si Si O O O O Si O O O Si O O O O O O O O Si O O O O O O O O O Si O Si O Si O Si O O O Hf O O Hf O Hf Hf Hf O O Hf Hf O Hf O O O Hf O Hf O O O O O Hf Hf O O Hf O Hf O O O O O O Hf Hf O O Hf O O O O O Hf O Hf O O O Hf O Hf O O O Hf Hf O O Hf O O O O O O O Ce O Ce O Ce Ce O O Nb O O Ce Nb Ce O O O O O O O O", "tags": "0111101011101010110111000111001100110100100001010011111111011110001000012122112121212112222112111121222122111121111221221211222222122112121121211111111111111111111111111", "positions_angstrom": [[6.169, 8.598, 8.598], [6.9, 8.648, 12.226], [9.869, 3.222, 9.788], [9.919, 0.706, 11.792], [5.737, 3.884, 12.603], [3.147, 6.063, 6.839], [3.581, 5.993, 10.85], [7.966, 6.501, 6.096], [2.475, 8.938, 10.479], [7.419, 7.166, 11.847], [8.874, 3.04, 16.98], [3.481, 0.656, 8.259], [0.049, 2.196, 12.071], [1.668, 5.991, 7.529], [5.194, 8.131, 9.83], [1.436, 3.488, 6.23], [1.029, 1.239, 14.756], [8.857, 8.283, 15.983], [7.749, 8.847, 8.79], [3.765, 1.292, 14.934], [4.996, 1.18, 10.284], [2.417, 8.536, 14.348], [9.06, 3.06, 6.576], [9.16, 4.525, 7.22], [2.323, 1.757, 8.447], [0.019, 3.597, 11.234], [2.169, 5.644, 11.63], [1.376, 7.834, 10.053], [2.502, 4.258, 5.217], [5.231, 5.897, 5.439], [9.006, 7.988, 9.391], [9.763, 4.638, 12.207], [0.892, 1.212, 8.968], [1.892, 6.64, 9.009], [4.728, 7.138, 11.04], [7.549, 2.236, 17.506], [6.396, 6.218, 6.583], [5.189, 1.155, 14.25], [6.425, 4.864, 7.52], [9.197, 1.808, 7.609], [6.148, 6.343, 11.269], [5.918, 7.503, 7.439], [6.14, 3.351, 6.943], [2.119, 2.193, 6.894], [5.834, 2.175, 8.013], [2.988, 2.723, 9.588], [3.899, 4.96, 5.867], [8.585, 4.479, 14.697], [10.445, 3.09, 5.636], [4.702, 3.563, 6.194], [8.027, 6.382, 13.1], [3.046, 1.592, 12.09], [1.169, 6.92, 11.408], [8.156, 0.737, 17.535], [4.755, 3.533, 11.393], [3.892, 2.244, 10.877], [1.484, 4.274, 11.078], [9.263, 0.737, 10.264], [7.493, 2.953, 6.061], [0.559, 10.137, 12.124], [8.61, 7.369, 10.809], [0.009, 8.589, 9.554], [8.625, 0.456, 12.8], [9.209, 6.753, 8.427], [0.376, 6.528, 6.609], [5.028, 0.92, 8.677], [5.909, 6.78, 15.831], [9.854, 1.72, 9.092], [5.696, 10.062, 8.177], [9.309, 6.097, 6.979], [1.32, 4.409, 7.59], [8.457, 4.823, 13.13], [6.649, 10.245, 23.029], [3.477, 5.957, 19.746], [1.396, 2.509, 24.794], [4.9, 3.881, 23.319], [1.536, 10.292, 17.297], [6.632, 0.144, 19.524], [3.151, 6.464, 24.422], [1.403, 8.978, 21.183], [1.399, 3.879, 23.321], [4.78, 9.897, 19.544], [8.399, 9.131, 23.322], [4.863, 1.008, 21.045], [4.902, 5.319, 24.845], [6.674, 1.897, 20.83], [-0.403, 7.767, 20.756], [6.648, 7.719, 22.837], [-0.349, 6.466, 24.422], [-0.354, 7.718, 22.837], [8.399, 7.76, 24.795], [4.62, 8.78, 21.124], [1.469, 10.246, 19.407], [4.901, 10.569, 24.844], [1.49, 4.9, 19.385], [2.849, 8.679, 19.047], [6.441, 5.855, 19.498], [8.998, 6.26, 20.375], [1.396, 7.759, 24.797], [-0.192, 8.878, 19.025], [1.398, 9.13, 23.323], [6.651, 6.466, 24.421], [3.144, 7.718, 22.838], [-0.338, 3.851, 19.288], [-0.35, 1.216, 24.419], [-0.351, 10.244, 23.031], [-0.273, 2.369, 20.702], [5.268, 10.52, 13.058], [-0.178, 1.022, 18.984], [9.794, 6.956, 15.792], [-0.354, 2.467, 22.835], [9.947, 9.477, 16.089], [5.361, 5.175, 13.507], [8.232, 4.784, 19.516], [8.628, 10.211, 19.342], [8.399, 10.569, 24.845], [3.143, 2.467, 22.836], [4.804, 4.631, 19.34], [-0.349, 4.995, 23.032], [1.4, 10.568, 24.846], [1.444, 3.673, 21.162], [4.897, 2.511, 24.79], [5.24, 5.118, 17.478], [2.951, 7.608, 20.746], [1.402, 5.318, 24.846], [3.15, 1.217, 24.42], [8.397, 2.511, 24.791], [3.15, 4.994, 23.031], [4.897, 7.76, 24.793], [8.4, 3.881, 23.319], [7.904, 8.689, 14.721], [6.65, 1.217, 24.418], [3.149, 10.243, 23.032], [7.949, 8.175, 17.337], [1.41, 1.159, 20.922], [4.899, 9.131, 23.32], [3.18, 2.173, 20.717], [6.645, 2.47, 22.834], [8.578, 1.121, 20.806], [9.787, 4.916, 16.434], [8.401, 5.319, 24.845], [8.576, 9.045, 21.056], [6.65, 4.996, 23.029], [5.592, 2.668, 13.723], [2.417, 5.395, 13.22], [4.215, 7.891, 12.412], [2.948, 6.975, 16.361], [5.929, 4.361, 15.608], [0.711, 5.738, 17.724], [-0.033, 1.216, 16.489], [7.332, 3.922, 12.34], [3.758, 6.755, 14.415], [2.674, 9.768, 12.492], [0.741, 3.539, 15.883], [5.035, 3.537, 21.045], [6.438, 6.91, 17.642], [1.213, 6.454, 20.598], [3.059, 3.492, 19.099], [1.385, 8.202, 16.671], [7.216, 9.96, 13.54], [2.323, 2.972, 14.45], [7.022, 2.889, 18.977], [3.266, 0.737, 19.201], [5.466, 8.284, 18.344], [6.553, 0.572, 14.972], [8.298, 3.584, 21.183], [8.074, 5.45, 17.512], [6.261, 2.522, 16.589], [3.727, 4.257, 15.342]]}, "run_times": ["melt and quench of 2 cells with the learned potential PET-MAD, 64 runs (169 atoms): 2,095 to 5,695 s each on 4 vCPUs (AMD EPYC, Intel Xeon).", "r²SCAN relaxation, 127 runs (169 atoms): 546 to 6,864 s each on 16 vCPUs (AMD EPYC, Intel Xeon).", "HSE06 single point, 4 runs (169 atoms): 672 to 1,962 s each on 16 vCPUs (AMD EPYC, Intel Xeon).", "r²SCAN relaxation, with no result as it passed its time limit: 21,604 s on 16 vCPUs (Intel Xeon)."]}